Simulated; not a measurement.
{"formula": "RhCu3", "space_group": "C2/m", "property": "magnetic ground state among collinear orders", "method": {"name": "r²SCAN", "program": "dft", "known_error": "On metals with no moment on V to Ni or in an f shell in our tests, it told rightly whether a magnet has a net moment or is an antiferromagnet in 4 of 7, gave moments to 7 of 18 that have no magnetic order, and made weak magnets' moments several times too large. Its competing phases and elements may have used any of our builds. Put on one zero, their energies agreed within 0.13 meV per atom in nine of ten, but about one magnetic run in fifty ended in another state."}, "notes": ["The moments are spins alone, and a site's is that within a sphere whose radius is about 0.4 of its atom's shortest bond."], "caution": "Some of these results are doubtful; see the notes after them.", "structure": {"cell": {"a": 8.589, "b": 2.596, "c": 4.453, "beta": 101.24}, "sites": [["Rh", "2a", 0, 0, 0], ["Cu", "2d", 0, 0.5, 0.5], ["Cu", "4i", 0.2479, 0, 0.7449]], "relaxed_in": "r²SCAN", "starting_structure": "a calculated one from the Alexandria database"}, "values": {"magnetic_order": "antiferromagnetic", "kind_of_order_is_decided_in_this_method": false, "net_moment_μB_per_formula_unit": 0.0, "site_moments_μB": {"Rh": [0.36, -0.36]}, "list_of_orders": [{"order": "the ground state's order (spins opposed in all of the Rh–Rh pairs at 4.45 Å and none at 4.49 Å)", "energy_meV_per_magnetic_atom": -0.9}, {"order": "parallel spins", "energy_meV_per_magnetic_atom": 0}, {"order": "spins opposed in all of the Rh–Rh pairs at 4.45 Å and all at 4.49 Å", "energy_meV_per_magnetic_atom": 1.6}, {"order": "spins opposed in none of the Rh–Rh pairs at 4.45 Å and all at 4.49 Å", "energy_meV_per_magnetic_atom": 2.0}]}, "ground_state": {"method": "r²SCAN", "program": "dft", "energy_above_hull_meV_per_atom": 37}, "notes_on_the_results": {"notes": ["By their coarse meshes of k-points, the list's energies can be several meV off.", "Another structure of this formula, one from Alexandria in space group Pnma, lies 28 meV per atom below the crystal.", "The magnetic order is undecided, since the lowest states are too close to rank with confidence. One of them has a net moment of 0.4 μB per formula unit, and the values are for another. Spins are parallel out to 2.60 Å, and opposed in all of the Rh–Rh pairs at 4.45 Å and in none at 4.49 Å. The spins form alternating (001) layers, 4.4 Å apart. DFT often gives a metal weak moments that the real one lacks, so this one's may not be real.", "This is the lowest state found from eight collinear starts. The list's distances and energies, per Rh, are from rougher runs with fewer k-points, on the structure relaxed from parallel spins. With the full k-points, and relaxed only where that promised a gain, this state lies 2.6 meV per Rh below parallel spins. Relaxing this order promised next to no gain, so its structure is the one to which the parallel start relaxed. The list leaves out the state without moments, which lies at +10.9.", "The ground state leaves out spin–orbit coupling, which is strong on Rh, and can change or remove the moments, and with them the order and any gap."]}}